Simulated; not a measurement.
{"formula": "LaCu2ZnGa", "space_group": "I-4m2", "property": "relaxed structure and formation energy", "method": {"name": "r²SCAN", "program": "dft", "known_error": "On alloys and other crystals with few anions or none in our tests, it missed measured formation enthalpies by 0.05 eV per atom and volumes by 1.5% on average. Its competing phases and elements may have used any of our builds. Put on one zero, their energies agreed within 0.13 meV per atom in nine of ten, but about one magnetic run in fifty ended in another state."}, "notes": ["A learned potential took the relaxation's first steps, and DFT finished it. No distortion of lower symmetry was looked for, except any that an order of spins or orbitals brings, so the crystal may be unstable against one.", "The hull is built from a list of measured and predicted phases of these elements, in the same method. Most of those were relaxed by a learned potential and then loosely by DFT, which in a few left the potential's cell as it was.", "In our tests the cohesive energies of 22 transition metals missed by 0.4 eV per atom on average, and a compound carries its elements' errors in proportion.", "The states at the Fermi level are averaged over about 0.1 eV.", "The formation energy is relative to double hcp La, fcc Cu, hcp Zn and α-Ga.", "Our list of phases has no other structure of this formula, so none was compared."], "structure": {"cell": {"a": 4.217, "c": 10.258}, "sites": [["La", "2a", 0, 0, 0], ["Cu", "4e", 0, 0, 0.3796], ["Zn", "2c", 0, 0.5, 0.25], ["Ga", "2d", 0, 0.5, 0.75]], "relaxed_in": "r²SCAN", "before_relaxation": {"source": "a calculated one from the Alexandria database", "space_group": "I-4m2", "cell": {"a": 4.228, "c": 10.463}, "sites": [["La", "2a", 0, 0, 0], ["Cu", "4e", 0, 0, 0.382], ["Zn", "2c", 0, 0.5, 0.25], ["Ga", "2d", 0, 0.5, 0.75]]}}, "values": {"formation_energy_eV_per_atom": -0.343, "energy_above_hull_meV_per_atom": 61, "cohesive_energy_eV_per_atom": 3.55, "band_gap_eV": 0.0, "states_at_fermi_level_per_eV_per_atom": 0.76, "unenhanced_sommerfeld_coefficient_mJ_per_K2_per_mol_of_atoms": 1.78, "density_g_per_cm3": 7.3, "volume_Å3_per_atom": 18.24, "magnetic_order": "none", "dimensions_of_bonding": 3, "is_polar": false, "nearest_neighbours_Å": {"Cu–Cu": 2.47, "Cu–Ga": 2.49, "Cu–Zn": 2.49, "La–Cu": 3.23}, "neighbours": {"La": "8 Cu at 3.23 Å, 4 Zn at 3.32 Å and 4 Ga at 3.32 Å", "Cu": "1 Cu at 2.47 Å, 2 Zn at 2.49 Å, 2 Ga at 2.49 Å and 4 La at 3.23 Å", "Zn": "4 Cu at 2.49 Å, 4 Ga at 2.98 Å and 4 La at 3.32 Å [distorted cuboctahedron]", "Ga": "4 Cu at 2.49 Å, 4 Zn at 2.98 Å and 4 La at 3.32 Å [distorted cuboctahedron]"}, "lowest_mixture_of_other_formulas": [{"formula": "LaCu2Zn3", "space_group": "P6/mmm", "share_of_atoms": 0.323, "formation_energy_eV_per_atom": -0.313, "structure_is_by_analogy": true}, {"formula": "LaGa2", "space_group": "P6/mmm", "share_of_atoms": 0.3, "formation_energy_eV_per_atom": -0.819, "structure_is_from": "the Materials Project"}, {"formula": "LaCu5Zn", "space_group": "Pnma", "share_of_atoms": 0.269, "formation_energy_eV_per_atom": -0.18, "structure_is_from": "Alexandria"}, {"formula": "LaCu13", "space_group": "Fm-3c", "share_of_atoms": 0.108, "formation_energy_eV_per_atom": -0.077, "structure_is_from": "the Materials Project"}], "energy_above_that_mixture_meV_per_atom": 61}, "notes_on_the_results": {"notes": ["No lower state came from starting with parallel or opposed spins. The first, coarse run had moments, which died in the relaxation."]}, "run_times": {"relaxation_and_ground_state": ["The learned potential PET-MAD, first guess at the structure, which DFT may not use (5 atoms): 12 s on 4 vCPUs (AMD EPYC).", "r²SCAN single point, 11 runs: from 8 s (5 atoms, 400 k-points, light settings) to 32 s (10 atoms, 216 k-points, spin-polarised, light settings) on 4 vCPUs (AMD EPYC), summing to 2.4 min.", "r²SCAN single point (10 atoms, 256 k-points, spin-polarised, light settings): 22 s on 16 vCPUs (AMD EPYC).", "r²SCAN relaxation, 2 runs (5 atoms, 512 k-points, spin-polarised, 6 steps): 15 to 17 s each on 16 vCPUs (AMD EPYC).", "r²SCAN single point with band energies (5 atoms, 512 k-points, bands at 210 k-points): 17 s on 4 vCPUs (AMD EPYC).", "Together these used 26 vCPU-minutes."]}}